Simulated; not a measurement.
{"formula": "Mn12SiP3", "space_group": "P1", "property": "Bader charges", "method": {"name": "r²SCAN, with Bader's analysis of the density", "program": "our DFT code", "known_error": "In our tests on over 100 crystals, our DFT code's and VASP's mean charges of an element differed by 0.01 e in the median, and by about 0.3 e at most, in perchlorates, where our DFT code's match a calculation with all the electrons."}, "notes": ["Sites are numbered by element in the order of the structure's list, and are given only where an element's atoms differ by 0.05 e or more.", "A Bader charge is not an oxidation state: in a salt it's usually smaller, and in an alloy it also counts how the atoms share the space.", "Our own script averages the atoms' charges, and gives any maximum of the density on a bond between two like atoms of a non-metal or metalloid to those atoms.", "Electrons between the atoms, as in an electride, count as an atom's unless the density has a maximum there.", "The remaining notes are on the crystal's structure and ground state.", "r²SCAN can give a metal moments that are too large, or that the real one lacks, and can choose the wrong order.", "r²SCAN's large moments on Mn made several metals' volumes over 5% too large in our tests."], "caution": "The crystal's structure or ground state is in some doubt; see the notes after the results.", "structure": {"cell": {"a": 4.722, "b": 7.069, "c": 7.102, "alpha": 83.6, "beta": 70.79, "gamma": 70.12}, "sites": [["Mn", "1a", 0, 0, 0], ["Mn", "1a", 0.0077, 0.2901, 0.224], ["Mn", "1a", 0.1249, 0.1424, 0.5841], ["Mn", "1a", 0.2855, 0.7688, 0.6362], ["Mn", "1a", 0.3172, 0.5706, 0.281], ["Mn", "1a", 0.4294, 0.9199, 0.2203], ["Mn", "1a", 0.5502, 0.347, 0.5618], ["Mn", "1a", 0.5936, 0.3537, 0.9428], ["Mn", "1a", 0.6454, 0.9815, 0.7988], ["Mn", "1a", 0.8507, 0.9333, 0.4216], ["Mn", "1a", 0.8902, 0.5694, 0.6558], ["Mn", "1a", 0.9452, 0.6295, 1.0041], ["Si", "1a", 0.1617, 0.2936, 0.8573], ["P", "1a", 0.4362, 0.7155, 0.9501], ["P", "1a", 0.5351, 0.2032, 0.2666], ["P", "1a", 0.7429, 0.6253, 0.3634]], "relaxed_in": "r²SCAN", "starting_structure": "a calculated one from the Materials Project"}, "values": {"mean_charges_e": {"Mn": 0.41, "Si": -0.89, "P": -1.36}, "charges_of_unlike_sites_e": {"Mn1": 0.33, "Mn2": 0.52, "Mn3": 0.31, "Mn4": 0.38, "Mn5": 0.6, "Mn6": 0.42, "Mn7": 0.33, "Mn8": 0.47, "Mn9": 0.33, "Mn10": 0.38, "Mn11": 0.37, "Mn12": 0.52}, "mean_basin_volumes_Å3": {"Mn": 12.0, "Si": 15.9, "P": 16.7}}, "ground_state": {"method": "r²SCAN", "program": "our DFT code", "energy_above_hull_meV_per_atom": 44, "magnetic_order": "antiferromagnetic"}, "notes_on_the_results": {"notes": ["The remaining notes are on the crystal's structure and ground state.", "A non-collinear magnetic order, of which none was calculated, is likely to be lower."]}, "run_times": {"this_property": ["Our DFT code, r²SCAN single point with Bader charges (32 atoms, 264 k-points, spin-polarised): 9.7 min on 16 vCPUs (AMD EPYC)."]}}